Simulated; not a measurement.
{"formula": "BaBe2Si2O7", "space_group": "Pmn2_1", "property": "point defect", "of": {"defect": "Ce on Ba's site"}, "method": {"name": "r²SCAN supercell at one k-point, searched from several starting structures in PBEsol, corrected for its size, and set against HSE06's band edges", "program": "VASP 6.6.1, with our DFT code for the band edges and the permittivity, and pydefect 0.10.1 for the correction", "known_error": "Levels of a 4f shell weren't checked against measurement, but in r²SCAN Eu's lay 1.1 and 2.9 eV nearer the valence band, in two crystals, than an empirical model of spectra puts them; formation energies were 0.5 eV off for Schottky and Frenkel pairs, nearly all in halides, and a like calculation of neutral oxygen vacancies was 0.8 eV off."}, "notes": ["Charges from +2 to −4 were calculated, in a supercell of 96 atoms whose images lie 9.8 Å apart. There, at one mean-value k-point, away from Γ, VASP relaxed 31 defect structures with PBEsol, and then, with r²SCAN, the best at each charge that the defect held. A relaxation stops, often at its first step in the second functional, once it is predicted to gain under 4 meV more in the first or 8 meV in the second, and that gain is counted. One that runs out of steps may have up to 50 meV left. The size correction (after Kumagai and Oba) uses a static permittivity of 8.7 to 9.5 by axis.", "Each charge's spin was chosen at a k-point that splits degenerate levels, and in PBEsol unless another came close there, so a higher one may be the true one. Only the nearest neighbours are listed, so longer bonds may be left out.", "The remaining notes are on the crystal's structure and ground state.", "The gap in r²SCAN is typically 20 to 30% too narrow, by our tests."], "caution": "Some of these results are doubtful; see the notes after them.", "structure": {"cell": {"a": 11.648, "b": 4.918, "c": 4.675}, "sites": [["Ba", "2a", 0, 0.2027, 0], ["Be", "4b", 0.2491, 0.8308, 0.007], ["Si", "4b", 0.1285, 0.675, 0.5209], ["O", "2a", 0, 0.7751, 0.4093], ["O", "4b", 0.133, 0.7302, 0.8603], ["O", "4b", 0.1394, 0.3553, 0.4522], ["O", "4b", 0.2231, 0.8663, 0.3579]], "relaxed_in": "r²SCAN", "starting_structure": "a measured one from the Crystallography Open Database"}, "values": {"stable_charges": null, "transition_levels": null, "formation_energy_with_fermi_level_at_valence_band_top_eV": null, "formation_energy_with_fermi_level_in_mid_gap_eV": null}, "ground_state": {"method": "r²SCAN", "program": "our DFT code", "energy_above_hull_meV_per_atom": 0, "magnetic_order": "none"}, "notes_on_the_results": {"notes": ["The band edges are HSE06's, by our DFT code, 7.6 eV apart. Aligned by the mean electrostatic potential, HSE06's valence-band top lies 0.85 eV below r²SCAN's, and its conduction-band bottom 0.18 eV above r²SCAN's, whose gap is 6.60 eV with the supercell's settings. Unless it is said below, a deep level stays put while those edges move, so its depth changes by that edge's shift.", "The defect's levels aren't settled, since at a charge of 0, −1, −2, −3 and −4 a run didn't finish or didn't settle.", "The study goes on without counting those runs of the defect, so none of the numbers below is settled. That leaves no calculated state at a charge of −4, though one there may be stable. It may lie far lower, so any formation energy below may be far too high, and any charge beyond those that were calculated is a guess. As the Fermi level rises through the gap, the defect's charge goes from +2 to +1, then 0, then −2. (+2/+1) lies 0.90 eV above the valence-band top and 6.74 eV below the conduction-band bottom. (+1/0) lies 5.52 eV above the valence-band top and 2.12 eV below the conduction-band bottom. (0/−2) lies 7.06 eV above the valence-band top and 0.58 eV below the conduction-band bottom. It takes more than one electron at once (negative U), and there the charge −1 lies 0.10 eV higher.", "At a charge of +2, it has 7 O at 2.37 to 3.38 Å, where Ba had 11 O at 2.77 to 3.31 Å (of which 4 O are now 3.33 to 3.44 Å away), and lies 0.4 Å off the site. At a charge of +1, with one unpaired electron and 98% of the atoms' spin on one Ce, it has 11 O at 2.54 to 3.35 Å, where Ba had 11 O at 2.77 to 3.31 Å. At a charge of 0, with two unpaired electrons and 97% of the atoms' spin on one Ce, it has 11 O at 2.70 to 3.31 Å, where Ba had 11 O at 2.77 to 3.31 Å. At a charge of −2, with two unpaired electrons and 92% of the atoms' spin on one Ce, it has 10 O at 2.61 to 3.39 Å and 2 Si at 3.00 Å, where Ba had 11 O at 2.77 to 3.31 Å (of which 1 O is now 3.28 Å away), and lies 0.4 Å off the site, and one O atom has moved 1.0 Å off its site.", "Formation energy, not settled: 0.19 eV with the Fermi level in mid-gap (−4.53 eV at the valence-band top and 0.72 eV at the conduction-band bottom), under the conditions of growth that favour the defect most, with chemical potentials, counted from the elements at 0 K, of −2.89 eV for Ce and −3.04 eV for Ba, in equilibrium with elemental Si, solid Be₂SiO₄ from the Materials Project, solid BeO from the Materials Project and solid Ce₂Si₂O₇. Where the energy is below zero, the defect would form until it had moved the Fermi level.", "At a charge of 0 the defect can capture a hole from the valence-band top, which frees 5.52 eV. Its luminescence isn't settled, since its levels aren't, so these numbers are only for information. The atoms then move, by 3.5 amu^½ Å in mass-weighted distance, and give 0.70 eV to phonons, so the emission peaks at 4.81 eV. Of that relaxation, 0.33 eV is the correction for the cell's size, mostly for the ions' polarisation beyond it. The motion and its forces are only those within the cell. By the forces that set off that motion, the phonons' mean energy is 60 meV, and so the Huang–Rhys factor is 12. That makes the band 0.48 eV wide at half its height in the cold, and 0.53 eV at 300 K. The two states' parabolas cross 8.2 eV up, which is the classical barrier to capture without light. Any error in HSE06's gap passes into these energies.", "At a charge of +2, 0, −1, −2, −3 and −4 at least one starting structure didn't settle, or rearranged the whole cell, and is left out. Where Ce has a partly filled d or f shell, its levels are less sure, since r²SCAN misplaces such a shell. Spin–orbit coupling is left out, though it is strong in the f shell of Ce."]}, "run_times": {"this_property": ["Our DFT code, r²SCAN single point (24 atoms, 32 k-points): 13 s on 4 vCPUs (AMD EPYC).", "Our DFT code, HSE06 single point with band energies (24 atoms, 18 k-points, bands at 2 k-points): 61 s on 16 vCPUs (AMD EPYC).", "Our DFT code, r²SCAN single point with band energies (24 atoms, 72 k-points, bands at 4 k-points): 24 s on 4 vCPUs (AMD EPYC).", "Our DFT code, r²SCAN DFPT Γ-point phonons, permittivity and Born charges with their ground state (24 atoms, 32 k-points, further k-points of its own for the field's response): 42 s on 16 vCPUs (AMD EPYC).", "pydefect, finite-size charge corrections, 17 runs: 2 to 4 s each on 4 vCPUs, summing to 43 s.", "Its runs, timed or not, include those on the perfect crystal, and any on an element, but not those behind its hull of competing phases."]}}